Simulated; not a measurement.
{"material": "Ni(001) on TiO₂(110) (brookite structure)", "family": "metal films on oxides and halides", "design": {"metal": "Ni(001)", "substrate": "brookite-TiO2(110)"}, "interface": "Ni(001) on TiO₂(110) (brookite structure)", "metal_structure": "fcc", "model": "A clean film on a clean face, at 0 K. It is strained to a common cell with at least six of its atoms to a layer, and never to a smaller one or a multiple of that, even where the two lattices match, so it usually meets the face at many different sites. The work of adhesion is the work to part them, or twice the metal's surface energy if that is less. The contact angle follows from it by the Young–Dupré equation.", "method": "r²SCAN+rVV10 with PAW at 450 eV, in the DFT code. The learned potential PET-MAD searched for the face's reconstruction and the film's placing, and DFT relaxed the lowest that it found, with the ceramic's lower half held and the film's outer layers rigid. There is no dipole correction. Each material's crystal and surface energy, and an insulator's band edges, were calculated once beforehand, and aren't among this design's timed runs.", "check_against_measurements": {"summary": "The work of adhesion was compared with published wetting, mostly read at second hand (Harding 1970, Ogino 1973, Li 1992, Gladkikh 2015, and others). Nearly all is of liquid drops, whose works were divided by 0.78, the median ratio of the liquids' measured tensions to the calculated surface energies. On 46 pairs, changes were 0.73 J/m² off, against 0.84 for predicting none, but changes of substrate alone were no better than predicting none, and Fe, Co and Ni on silica came out about 1 J/m² too low. So the least change is supported only for a change of metal. A single contact angle, fitted to all pairs, does better, at 0.60. Pairs that reacted in the laboratory were left out, though some are allowed here, such as Ti on MgO. The angle was not scored, and the height and the barrier are unchecked. Three pairs that were found later, on Y₂O₃ and BaTiO₃, were missed by 0.4 to 0.6 J/m², and leave those figures nearly as they are. Only 16 of the listed crystals were compared, so the rest are unchecked, as are films of Sb, Bi and compounds.", "properties": {"work of adhesion": {"bar": "missed, with an error in a change of 0.73 J/m² where at most 0.45 was allowed, and 73% of signs right where 80% were needed", "least_change_taken_as_resolved": "0.8 J/m²"}}, "failed": {"a work of adhesion's change between two substrates": "an error in a change of 0.68 J/m², against a bar of 0.45 and 0.60 for predicting no change"}}, "warnings": ["A barrier below about 1 eV may be no barrier at all, since r²SCAN's Fermi level stops near its own conduction edge, which lies up to 0.8 eV below HSE06's.", "The pair was screened for reactions by a potential with no spin, which can miss this metal's.", "There is no Hubbard U, and no spin unless the metal is a magnet, so electrons that pass to the oxide's cations are poorly described."], "work_of_adhesion_J_per_m2": 1.56, "work_to_part_J_per_m2": 1.56, "work_to_part_before_sides_relax_J_per_m2": 2.45, "work_to_part_by_PET_MAD_J_per_m2": 1.15, "given_back_as_sides_relax_J_per_m2": {"film": 0.19, "ceramic": 0.7}, "contact_angle_degrees": 118, "metal_surface_energy_J_per_m2": 2.91, "ceramic_surface_energy_mean_of_both_faces_J_per_m2": 1.28, "first_layer_above_highest_ceramic_atom_angstrom": 1.49, "first_layer_to_nearest_ceramic_atom": {"Ni–Ti": {"least_angstrom": 2.35, "mean_angstrom": 2.84, "film_atoms": 10, "film_atoms_near_the_least": 3, "near_means_within_angstrom": 0.35}, "Ni–O": {"least_angstrom": 1.9, "mean_angstrom": 2.11, "film_atoms": 10, "film_atoms_near_the_least": 8, "near_means_within_angstrom": 0.35}}, "in_the_top_angstrom_of_a_cell_of_the_bare_face": "7 O and 2 Ti", "area_angstrom2": 57.2, "film_principal_strains": [-0.0068, -0.0419], "angle_as_laid_between_film_shortest_in_plane_bond_and_face_shortest_repeat_degrees": 25.8, "k_mesh": [5, 3, 1], "electron_barrier_with_HSE06_edges_eV": 0.45, "ceramic_HSE06_gap_on_its_mesh_eV": 3.87, "barrier_range_over_the_middle_atoms_eV": 1.41, "barrier_definition": "The bulk's HSE06 conduction edge, lined up on the electrostatic potential at the slab's middle atoms, less the slab's r²SCAN+rVV10 Fermi level. The range is the span of those atoms' line-ups. That span is between single sites of a thin, relaxed slab, and isn't the mean's error. In 173 test designs the innermost atoms alone moved the mean by at most about 0.25 eV.", "bulk_HSE06_and_r2SCAN_edges_seconds_on_16_CPUs": 169, "crystals": ["TiO₂ is indexed in Pbca, with a = 5.121 Å, b = 9.170 Å, c = 5.443 Å, as DFT relaxed it. It started from the Crystallography Open Database's entry 9009087, which PET-MAD relaxed first."], "structure_relaxed_by_PET_MAD": {"cell_angstrom": [[0.0, 5.443, 0.0], [-10.503, 0.0, 0.0], [0.0, 0.0, 25.71]], "elements": ["Ti", "O", "O", "O", "Ti", "O", "O", "Ti", "O", "O", "O", "Ti", "Ti", "O", "O", "O", "Ti", "O", "O", "Ti", "O", "O", "O", "Ti", "Ti", "O", "O", "O", "Ti", "O", "O", "Ti", "O", "O", "O", "Ti", "Ti", "O", "O", "O", "Ti", "O", "O", "Ti", "O", "O", "O", "Ti", "Ni", "Ni", "Ni", "Ni", "Ni", "Ni", "Ni", "Ni", "Ni", "Ni", "Ni", "Ni", "Ni", "Ni", "Ni", "Ni", "Ni", "Ni", "Ni", "Ni", "Ni", "Ni", "Ni", "Ni", "Ni", "Ni", "Ni", "Ni", "Ni", "Ni", "Ni", "Ni", "Ni", "Ni", "Ni", "Ni", "Ni", "Ni", "Ni", "Ni"], "positions_angstrom": [[-10.172, 2.935, 6.616], [-6.05, 1.974, 5.5], [-0.985, 3.722, 5.784], [-8.752, 4.314, 5.97], [-4.798, 0.796, 6.253], [-8.629, 1.864, 6.11], [-3.241, 5.202, 6.058], [-7.122, 3.183, 6.277], [-3.63, 2.246, 6.528], [-0.433, 0.994, 6.458], [-6.075, 4.71, 6.454], [-1.69, 5.083, 6.922], [-9.16, 0.308, 7.065], [-5.045, 0.899, 8.089], [-10.273, 4.433, 7.96], [-7.306, 3.223, 8.161], [-3.476, 2.324, 8.275], [-7.833, 0.509, 8.415], [-1.94, 3.429, 8.383], [-6.151, 4.905, 8.569], [-2.271, 0.665, 8.569], [-9.879, 2.006, 8.496], [-4.76, 3.627, 8.73], [-0.387, 3.238, 9.452], [-8.133, 2.206, 9.537], [-3.778, 1.878, 10.276], [-9.023, 3.545, 10.471], [-6.158, 4.868, 10.452], [-2.329, 0.609, 10.418], [-6.633, 2.264, 10.894], [-0.699, 4.892, 10.586], [-4.833, 3.267, 10.833], [-1.034, 2.122, 10.809], [-8.662, 1.013, 11.115], [-3.462, 4.634, 10.916], [-9.806, 5.082, 11.76], [-6.691, 0.478, 11.911], [-2.573, 0.998, 12.436], [-7.743, 4.532, 12.728], [-4.697, 3.267, 12.676], [-1.201, 2.184, 12.838], [-5.256, 0.416, 12.957], [-9.977, 3.306, 12.871], [-3.577, 4.863, 12.895], [-10.456, 0.584, 13.118], [-7.48, 1.599, 13.44], [-2.023, 3.809, 13.126], [-8.274, 2.79, 12.318], [-5.339, 5.509, 14.835], [-4.445, 3.204, 14.69], [-3.228, 6.558, 14.963], [-7.522, 4.41, 14.777], [-6.497, 7.668, 14.939], [-10.718, 5.545, 14.919], [-9.682, 3.347, 14.813], [-8.593, 6.575, 14.958], [-12.772, 4.299, 14.925], [-11.708, 7.651, 15.181], [-4.898, 7.121, 16.659], [-3.863, 4.929, 16.657], [-2.846, 2.782, 16.725], [-6.978, 6.002, 16.682], [-5.935, 3.851, 16.615], [-10.098, 7.109, 16.739], [-9.076, 4.934, 16.656], [-8.05, 2.802, 16.679], [-12.254, 5.987, 16.74], [-11.161, 3.877, 16.726], [-5.414, 5.484, 18.477], [-4.364, 3.306, 18.477], [-3.314, 6.572, 18.477], [-7.515, 4.395, 18.477], [-6.465, 7.661, 18.477], [-10.666, 5.484, 18.477], [-9.616, 3.306, 18.477], [-8.565, 6.572, 18.477], [-12.766, 4.395, 18.477], [-11.716, 7.661, 18.477], [-4.889, 7.117, 20.21], [-3.839, 4.94, 20.21], [-2.789, 2.762, 20.21], [-6.99, 6.028, 20.21], [-5.94, 3.851, 20.21], [-10.141, 7.117, 20.21], [-9.09, 4.94, 20.21], [-8.04, 2.762, 20.21], [-12.241, 6.028, 20.21], [-11.191, 3.851, 20.21]]}, "structure_relaxed_by_DFT": {"cell_angstrom": [[0.0, 5.443, 0.0], [-10.503, 0.0, 0.0], [0.0, 0.0, 25.71]], "elements": ["Ti", "O", "O", "O", "Ti", "O", "O", "Ti", "O", "O", "O", "Ti", "Ti", "O", "O", "O", "Ti", "O", "O", "Ti", "O", "O", "O", "Ti", "Ti", "O", "O", "O", "Ti", "O", "O", "Ti", "O", "O", "O", "Ti", "Ti", "O", "O", "O", "Ti", "O", "O", "Ti", "O", "O", "O", "Ti", "Ni", "Ni", "Ni", "Ni", "Ni", "Ni", "Ni", "Ni", "Ni", "Ni", "Ni", "Ni", "Ni", "Ni", "Ni", "Ni", "Ni", "Ni", "Ni", "Ni", "Ni", "Ni", "Ni", "Ni", "Ni", "Ni", "Ni", "Ni", "Ni", "Ni", "Ni", "Ni", "Ni", "Ni", "Ni", "Ni", "Ni", "Ni", "Ni", "Ni"], "positions_angstrom": [[-10.172, 2.935, 6.616], [-6.05, 1.974, 5.5], [-0.985, 3.722, 5.784], [-8.752, 4.314, 5.97], [-4.798, 0.796, 6.253], [-8.629, 1.864, 6.11], [-3.241, 5.202, 6.058], [-7.122, 3.183, 6.277], [-3.63, 2.246, 6.528], [-0.433, 0.994, 6.458], [-6.075, 4.71, 6.454], [-1.69, 5.083, 6.922], [-9.16, 0.308, 7.065], [-5.045, 0.899, 8.089], [-10.273, 4.433, 7.96], [-7.306, 3.223, 8.161], [-3.476, 2.324, 8.275], [-7.833, 0.509, 8.415], [-1.94, 3.429, 8.383], [-6.151, 4.905, 8.569], [-2.271, 0.665, 8.569], [-9.879, 2.006, 8.496], [-4.76, 3.627, 8.73], [-0.387, 3.238, 9.452], [-8.133, 2.206, 9.537], [-3.766, 1.89, 10.27], [-9.035, 3.556, 10.468], [-6.158, 4.874, 10.443], [-2.327, 0.612, 10.427], [-6.62, 2.272, 10.905], [-0.709, 4.904, 10.574], [-4.834, 3.273, 10.845], [-1.025, 2.132, 10.797], [-8.656, 1.023, 11.12], [-3.476, 4.639, 10.898], [-9.802, 5.078, 11.74], [-6.688, 0.496, 11.899], [-2.571, 1.012, 12.411], [-7.737, 4.526, 12.702], [-4.677, 3.246, 12.683], [-1.202, 2.198, 12.842], [-5.25, 0.406, 12.945], [-9.984, 3.309, 12.847], [-3.569, 4.877, 12.866], [-10.459, 0.588, 13.089], [-7.479, 1.58, 13.416], [-2.014, 3.834, 13.102], [-8.275, 2.791, 12.31], [-5.357, 5.493, 14.844], [-4.457, 3.212, 14.661], [-3.252, 6.536, 15.005], [-7.535, 4.385, 14.773], [-6.5, 7.662, 14.961], [-10.721, 5.544, 14.906], [-9.709, 3.324, 14.81], [-8.603, 6.558, 14.952], [-12.759, 4.312, 14.922], [-11.738, 7.644, 15.194], [-4.906, 7.124, 16.664], [-3.864, 4.921, 16.661], [-2.853, 2.781, 16.724], [-6.987, 5.992, 16.671], [-5.945, 3.849, 16.631], [-10.109, 7.114, 16.73], [-9.093, 4.936, 16.657], [-8.067, 2.798, 16.668], [-12.249, 5.98, 16.743], [-11.173, 3.869, 16.723], [-5.422, 5.481, 18.485], [-4.372, 3.304, 18.485], [-3.322, 6.57, 18.485], [-7.523, 4.392, 18.485], [-6.473, 7.658, 18.485], [-10.674, 5.481, 18.485], [-9.624, 3.304, 18.485], [-8.573, 6.57, 18.485], [-12.774, 4.392, 18.485], [-11.724, 7.658, 18.485], [-4.897, 7.114, 20.218], [-3.847, 4.937, 20.218], [-2.797, 2.759, 20.218], [-6.998, 6.025, 20.218], [-5.948, 3.848, 20.218], [-10.149, 7.114, 20.218], [-9.098, 4.937, 20.218], [-8.048, 2.759, 20.218], [-12.249, 6.025, 20.218], [-11.199, 3.848, 20.218]]}, "run_times": ["search of a film's placings with PET-MAD (88 atoms): 129 s on 16 vCPUs (AMD EPYC).", "r²SCAN+rVV10 relaxation of a slab, 5 runs (40 to 88 atoms): 34 to 694 s each on 16 vCPUs (AMD EPYC).", "r²SCAN+rVV10 levels of a slab (88 atoms): 213 s on 16 vCPUs (AMD EPYC)."]}